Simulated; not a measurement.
{"formula": "WO(P2O7)", "space_group": "C2/m", "property": "point defect", "of": {"defect": "F on O's site", "site": ["O", "4i", 0.0126, 0, 0.7554]}, "method": {"name": "DD-RSH-CAM supercell at one k-point, with the atoms held where r²SCAN+rVV10 left them after a search in PBEsol, and corrected for its size", "program": "VASP 6.6.1, with our DFT code for the band gap and the permittivities, and pydefect 0.10.1 for the correction", "known_error": "Seventeen donors' levels were 0.19 eV from measured ones on average, but the six deeper than 0.1 eV were 0.4 off and the worst 1.7."}, "notes": ["VASP then ran DD-RSH-CAM on three of the defect's structures and on the perfect cell, with the atoms held. Those are the states that were stable in r²SCAN or might become so, and the hybrid hasn't tested any other charge. The valence-band top is the perfect cell's highest level, moved by r²SCAN's step from its k-point to the true top, and the gap of 5.4 eV is DD-RSH-CAM's by our DFT code. These values leave out spin–orbit coupling, which hardly changes the ground state's gap. DD-RSH-CAM's share of exact exchange falls from 100% at short range to 30% at long range, which is the inverse of the crystal's electronic permittivity, and is half way between at 0.3 Å. Where a band edge is made of d levels whose shell isn't full, DD-RSH-CAM's gap can be far too wide: by 1 to 3 eV in the monoxides from MnO to NiO (Liu et al., 2020, J. Phys.: Condens. Matter 32, 015502). In our tests it is 0.7 eV too wide in TiO₂, whose shell is empty, and in LiCoO₂, whose cobalt has no moment, it is 6.5 eV where HSE06 gives 4.2.", "Only the nearest neighbours are listed, so longer bonds may be left out.", "The remaining notes are on the crystal's structure and ground state.", "The gap in r²SCAN+rVV10 is typically 20 to 30% too narrow, by our tests."], "caution": "Some of these results are doubtful; see the notes after them.", "structure": {"cell": {"a": 15.392, "b": 5.148, "c": 6.901, "beta": 102.55}, "sites": [["W", "4i", 0.0996, 0, 0.2943], ["P", "4i", 0.3365, 0, 0.9531], ["P", "4i", 0.3406, 0, 0.3866], ["O", "4i", 0.0126, 0, 0.7554], ["O", "4i", 0.2424, 0, 0.3611], ["O", "4i", 0.24, 0, 0.8814], ["O", "4i", 0.3733, 0, 0.1872], ["O", "8j", 0.112, 0.2648, 0.1089], ["O", "8j", 0.1142, 0.2621, 0.5012]], "relaxed_in": "r²SCAN+rVV10", "starting_structure": "a calculated one from the Materials Project"}, "values": {"host_band_gap_eV": 5.4, "stable_charges": [1, 0], "further_charges_may_be_stable": true, "transition_levels": [{"charges": "+1/0", "above_valence_band_eV": 3.29, "below_conduction_band_eV": 2.1}]}, "ground_state": {"method": "r²SCAN+rVV10", "program": "our DFT code", "energy_above_hull_meV_per_atom": 0, "magnetic_order": "none"}, "notes_on_the_results": {"notes": ["Charges from +1 to −1 were calculated, in a supercell of 88 atoms whose images lie 9.5 Å apart. There, at one mean-value k-point, away from Γ, VASP relaxed eleven defect structures with PBEsol, and then, with r²SCAN+rVV10, the best at each charge that the defect held. A relaxation stops, often at its first step in the second functional, once it is predicted to gain under 4 meV more in the first or 8 meV in the second, and that gain is counted. One that runs out of steps may have up to 50 meV left. The size correction (after Kumagai and Oba) uses a static permittivity of 4.6 to 14.0 by axis. Of three sites it is on the one that is lowest at a charge of +1, by 0.97 and 1.94 eV in PBEsol. Its other charges were started only there, and on another site its levels may differ. Of the six sites that O has, only three were calculated.", "As the Fermi level rises through the gap, the defect's charge goes from +1 to 0. (+1/0) lies 3.29 eV above the valence-band top and 2.10 eV below the conduction-band bottom. No negative state was found to be stable in the gap (but no starting structure put a second electron into the first one's distortion).", "Counting from the valence-band top, the study from r²SCAN+rVV10's energies, in HSE06's gap of 3.6 eV, has (+1/0) at 2.51 eV. That puts (+1/0) 1.08 eV below HSE06's conduction-band bottom. That study's energy at a charge of 0 isn't plain r²SCAN's, whose self-interaction tends to spread a carrier. The trapped electron's energy is taken from its orbital, as calculated in the same structure without that carrier.", "At a charge of +1, it has 1 W at 1.83 Å, where O had 1 W at 1.69 Å. At a charge of 0, with one unpaired electron and 85% of the atoms' spin on one W, it has 1 W at 1.83 Å, where O had 1 W at 1.69 Å.", "At a charge of +1, DD-RSH-CAM leaves a force of 1.7 eV/Å, net of any in the perfect cell, on an atom, so that state might gain up to some tenths of an eV by relaxing. With self-interaction taken out, the study in r²SCAN traps an electron 1.08 eV from the conduction-band bottom, at a charge of 0. Methods can differ by half an eV or more on such a carrier, even on one structure.", "At a charge of −1 the extra electrons spread widely from each of the search's usual starting structures that settled in PBEsol, whose conduction band lies too low. So three distorted starting structures were relaxed again at a k-point where that band lies 0.05 eV higher. None gave a settled structure with those electrons localised in the gap. A DX centre isn't ruled out."]}, "run_times": {"this_property": ["Our DFT code, r²SCAN DFPT permittivity and Born charges with their ground state (22 atoms, 72 k-points, further k-points of its own for the field's response): 36 s on 16 vCPUs (AMD EPYC).", "Our DFT code, RPA@r²SCAN dielectric matrix at one q-point with its ground state (22 atoms, 4 k-points, 1,113 empty bands, 150 eV screening cutoff): 32 s on 16 vCPUs (AMD EPYC).", "Our DFT code, DD-RSH-CAM single point (22 atoms, 48 k-points): 2.5 min on 16 vCPUs (AMD EPYC).", "Our DFT code, DD-RSH-CAM's screened stand-in single point with band energies (22 atoms, 48 k-points, bands at 2 k-points): 2.9 min on 16 vCPUs (AMD EPYC).", "Our DFT code, r²SCAN single point (22 atoms, 48 k-points): 15 s on 4 vCPUs (AMD EPYC).", "Our DFT code, r²SCAN single point (22 atoms, 144 k-points): 9 s on 16 vCPUs (AMD EPYC).", "Our DFT code, r²SCAN single point with band energies, 2 runs (22 atoms, 48 k-points): 7 s (bands at 38 k-points) and 10 s (bands at 78 k-points) on 16 vCPUs (AMD EPYC).", "Our DFT code, HSE06 single point with band energies (22 atoms, 48 k-points, bands at 2 k-points): 2.2 min on 16 vCPUs (AMD EPYC).", "Our DFT code, r²SCAN single point with band energies (22 atoms, 100 k-points, bands at 4 k-points): 8 s on 16 vCPUs (AMD EPYC).", "Our DFT code, r²SCAN DFPT Γ-point phonons, permittivity and Born charges with their ground state (22 atoms, 72 k-points, further k-points of its own for the field's response): 71 s on 16 vCPUs (AMD EPYC).", "pydefect, finite-size charge corrections, 14 runs: 3 to 6 s each on 4 vCPUs (AMD EPYC), summing to 46 s.", "Its runs, timed or not, include those on the perfect crystal, and the semilocal search for the defect's structures."]}}